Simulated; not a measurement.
{"formula": "Ag3PO4", "space_group": "P-43n", "property": "the gap and the moments in a hybrid functional", "method": {"name": "a hybrid functional, starting from the crystal as relaxed in r²SCAN", "program": "dft", "settings": {"hybrid": "PBE0"}, "run_in": "PBE0", "as_run": ["The DFT code calculated the crystal as relaxed in r²SCAN, with no atom moved, in PBE0, which has 25% exact exchange at every range, with the rest of exchange and correlation from PBE."], "in_general": "Bands and any moments are made self-consistent in the hybrid from the ground state's magnetic order, with atoms held and without spin–orbit coupling. The less a crystal screens, the more exact exchange it needs. In our tests against 125 nonmagnetic solids' measured gaps, HSE06 was mostly nearer where PBE0 gave under 5 eV, which averaged 0.5 too wide. PBE0 was nearer above. Beyond 6.5 eV both fell short. The DFT code gives the levels and the moments, and our own scripts find the band edges among them."}, "notes": ["The DFT code calculated the crystal as relaxed in r²SCAN, with no atom moved, in PBE0, which has 25% exact exchange at every range, with the rest of exchange and correlation from PBE."], "values": {"band_gap_by_PBE0_in_eV": 2.51}, "structure": {"cell": {"a": 6.019}, "sites": [["Ag", "6c", 0.25, 0.5, 0], ["P", "2a", 0, 0, 0], ["O", "8e", 0.1488, 0.1488, 0.1488]], "relaxed_in": "r²SCAN", "starting_structure": "a measured one from the Crystallography Open Database"}, "notes_on_the_results": {"notes": ["Band gap (PBE0): 2.51 eV, indirect, from M to Γ. The least direct gap is 2.65 eV, at Γ. r²SCAN's own gap is 0.59 eV, and its least direct gap is 0.72 eV."]}, "run_times": {"this_calculation": ["PBE0 single point (16 atoms, 5×5×5 k-mesh): 46 s on 16 vCPUs (AMD EPYC).", "PBE0 single point with band energies (16 atoms, 5×5×5 k-mesh, bands at 2 k-points): 54 s on 16 vCPUs (AMD EPYC).", "Together these used 27 vCPU-minutes."]}}